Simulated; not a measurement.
{"formula": "KLaSi(CN2)4", "space_group": "P2_12_12", "property": "infrared spectrum", "method": {"name": "r²SCAN, from the harmonic vibrations at Γ and the Born charges", "program": "dft", "known_error": "In our tests of r²SCAN on 200 measured infrared and Raman lines of 41 crystals, half of the frequencies were within 1.6% and nine in ten within 7%, soft ones worst, but no intensity was compared with a measurement."}, "notes": ["By symmetry, the optical modes are 21A, seen in Raman spectra alone; and 20B1 + 23B2 + 23B3, seen in both Raman and infrared spectra.", "Only a few kinds of bond are examined in naming a mode's motion, so it may also stretch others.", "The lines are at their harmonic, transverse frequencies. Stability away from Γ wasn't calculated. Intensities are areas, averaged over directions and for a mole of the formula as it's written. A relative one has the largest as 100, and is null where symmetry forbids the line. Brackets give the direction of the field that is absorbed. Only the main shares of the kinetic energy are given.", "The remaining notes are on the crystal's structure and ground state.", "The gap in r²SCAN is typically 20 to 30% too narrow, by our tests."], "values": {"infrared_active_lines": 66, "strongest_line_cm-1": 2173, "its_intensity_km_per_mol": 6675, "total_intensity_km_per_mol": 18429, "highest_polar_longitudinal_frequency_cm-1": 2286, "lines": [{"frequency_cm-1": 60, "symmetry": "B3 (∥ a)", "relative_intensity": 0, "raman_active": true, "kinetic_energy": "K 56%, N 31%"}, {"frequency_cm-1": 66, "symmetry": "A", "relative_intensity": null, "raman_active": true, "kinetic_energy": "K 87%"}, {"frequency_cm-1": 66, "symmetry": "B2 (∥ b)", "relative_intensity": 0, "raman_active": true, "kinetic_energy": "N 37%, La 37%, K 20%"}, {"frequency_cm-1": 76, "symmetry": "B1 (∥ c)", "relative_intensity": 0, "raman_active": true, "kinetic_energy": "K 85%"}, {"frequency_cm-1": 78, "symmetry": "A", "relative_intensity": null, "raman_active": true, "kinetic_energy": "La 57%, N 23%"}, {"frequency_cm-1": 79, "symmetry": "B2 (∥ b)", "relative_intensity": 0, "raman_active": true, "kinetic_energy": "K 57%, La 20%, N 17%"}, {"frequency_cm-1": 93, "symmetry": "A", "relative_intensity": null, "raman_active": true, "kinetic_energy": "N 68%, C 27%", "motion": "turns SiC₄N₈ groups"}, {"frequency_cm-1": 99, "symmetry": "B3 (∥ a)", "relative_intensity": 0, "raman_active": true, "kinetic_energy": "N 62%"}, {"frequency_cm-1": 106, "symmetry": "B3 (∥ a)", "relative_intensity": 0, "raman_active": true, "kinetic_energy": "La 51%, N 24%"}, {"frequency_cm-1": 113, "symmetry": "B2 (∥ b)", "relative_intensity": 0, "raman_active": true, "kinetic_energy": "N 66%, C 20%", "motion": "turns SiC₄N₈ groups"}, {"frequency_cm-1": 116, "symmetry": "B2 (∥ b)", "relative_intensity": 0, "raman_active": true, "kinetic_energy": "N 55%, Si 25%"}, {"frequency_cm-1": 120, "symmetry": "B1 (∥ c)", "relative_intensity": 0, "raman_active": true, "kinetic_energy": "N 83%, C 16%", "motion": "turns SiC₄N₈ groups"}, {"frequency_cm-1": 121, "symmetry": "B3 (∥ a)", "relative_intensity": 0, "raman_active": true, "kinetic_energy": "N 47%, K 20%, La 18%"}, {"frequency_cm-1": 127, "symmetry": "B2 (∥ b)", "relative_intensity": 0, "raman_active": true, "kinetic_energy": "N 66%", "motion": "bends SiC₄N₈ groups"}, {"frequency_cm-1": 131, "symmetry": "B3 (∥ a)", "relative_intensity": 0, "raman_active": true, "kinetic_energy": "N 38%, K 33%, C 16%"}, {"frequency_cm-1": 140, "symmetry": "B2 (∥ b)", "relative_intensity": 0, "raman_active": true, "kinetic_energy": "N 39%, La 28%, K 21%"}, {"frequency_cm-1": 142, "symmetry": "B1 (∥ c)", "relative_intensity": 0, "raman_active": true, "kinetic_energy": "N 76%, C 19%", "motion": "bends SiC₄N₈ groups"}, {"frequency_cm-1": 149, "symmetry": "B3 (∥ a)", "relative_intensity": 0, "raman_active": true, "kinetic_energy": "N 53%, K 26%"}, {"frequency_cm-1": 150, "symmetry": "A", "relative_intensity": null, "raman_active": true, "kinetic_energy": "N 82%, C 17%", "motion": "bends SiC₄N₈ groups"}, {"frequency_cm-1": 151, "symmetry": "B2 (∥ b)", "relative_intensity": 0, "raman_active": true, "kinetic_energy": "K 65%, N 25%"}, {"frequency_cm-1": 152, "symmetry": "A", "relative_intensity": null, "raman_active": true, "kinetic_energy": "N 74%, C 25%", "motion": "bends SiC₄N₈ groups"}, {"frequency_cm-1": 159, "symmetry": "B3 (∥ a)", "relative_intensity": 2, "raman_active": true, "kinetic_energy": "N 53%, K 23%, C 19%"}, {"frequency_cm-1": 161, "symmetry": "B2 (∥ b)", "relative_intensity": 0, "raman_active": true, "kinetic_energy": "N 70%, C 18%", "motion": "turns SiC₄N₈ groups"}, {"frequency_cm-1": 165, "symmetry": "B1 (∥ c)", "relative_intensity": 1, "raman_active": true, "kinetic_energy": "N 77%", "motion": "bends SiC₄N₈ groups"}, {"frequency_cm-1": 170, "symmetry": "B1 (∥ c)", "relative_intensity": 2, "raman_active": true, "kinetic_energy": "N 69%, C 16%", "motion": "bends SiC₄N₈ groups"}, {"frequency_cm-1": 173, "symmetry": "A", "relative_intensity": null, "raman_active": true, "kinetic_energy": "N 68%, C 25%", "motion": "shifts SiC₄N₈ groups"}, {"frequency_cm-1": 176, "symmetry": "B1 (∥ c)", "relative_intensity": 2, "raman_active": true, "kinetic_energy": "N 68%, C 19%", "motion": "bends SiC₄N₈ groups"}, {"frequency_cm-1": 178, "symmetry": "B3 (∥ a)", "relative_intensity": 0, "raman_active": true, "kinetic_energy": "N 80%", "motion": "bends SiC₄N₈ groups"}, {"frequency_cm-1": 179, "symmetry": "B3 (∥ a)", "relative_intensity": 1, "raman_active": true, "kinetic_energy": "N 64%, La 18%"}, {"frequency_cm-1": 194, "symmetry": "A", "relative_intensity": null, "raman_active": true, "kinetic_energy": "N 96%", "motion": "bends SiC₄N₈ groups"}, {"frequency_cm-1": 198, "symmetry": "B2 (∥ b)", "relative_intensity": 3, "raman_active": true, "kinetic_energy": "N 68%, La 19%"}, {"frequency_cm-1": 207, "symmetry": "B3 (∥ a)", "relative_intensity": 0, "raman_active": true, "kinetic_energy": "N 49%, La 27%, C 16%"}, {"frequency_cm-1": 207, "symmetry": "B2 (∥ b)", "relative_intensity": 2, "raman_active": true, "kinetic_energy": "N 67%, C 17%", "motion": "bends SiC₄N₈ groups"}, {"frequency_cm-1": 212, "symmetry": "A", "relative_intensity": null, "raman_active": true, "kinetic_energy": "N 59%, La 27%", "motion": "bends SiC₄N₈ groups"}, {"frequency_cm-1": 216, "symmetry": "B1 (∥ c)", "relative_intensity": 0, "raman_active": true, "kinetic_energy": "N 68%, Si 18%", "motion": "bends SiC₄N₈ groups"}, {"frequency_cm-1": 226, "symmetry": "B2 (∥ b)", "relative_intensity": 0, "raman_active": true, "kinetic_energy": "N 66%, La 18%, C 15%", "motion": "bends SiC₄N₈ groups"}, {"frequency_cm-1": 237, "symmetry": "B3 (∥ a)", "relative_intensity": 3, "raman_active": true, "kinetic_energy": "N 75%, C 15%", "motion": "bends SiC₄N₈ groups"}, {"frequency_cm-1": 272, "symmetry": "B1 (∥ c)", "relative_intensity": 0, "raman_active": true, "kinetic_energy": "N 85%", "motion": "bends SiC₄N₈ groups"}, {"frequency_cm-1": 292, "symmetry": "A", "relative_intensity": null, "raman_active": true, "kinetic_energy": "N 88%", "motion": "bends SiC₄N₈ groups"}, {"frequency_cm-1": 310, "symmetry": "A", "relative_intensity": null, "raman_active": true, "kinetic_energy": "N 77%, C 22%", "motion": "bends SiC₄N₈ groups"}, {"frequency_cm-1": 365, "symmetry": "A", "relative_intensity": null, "raman_active": true, "kinetic_energy": "N 60%, C 25%", "motion": "bends SiC₄N₈ groups"}, {"frequency_cm-1": 367, "symmetry": "B3 (∥ a)", "relative_intensity": 1, "raman_active": true, "kinetic_energy": "N 63%, C 19%, Si 18%", "motion": "bends SiC₄N₈ groups"}, {"frequency_cm-1": 369, "symmetry": "B1 (∥ c)", "relative_intensity": 1, "raman_active": true, "kinetic_energy": "N 61%, C 26%", "motion": "bends SiC₄N₈ groups"}, {"frequency_cm-1": 373, "symmetry": "B1 (∥ c)", "relative_intensity": 0, "raman_active": true, "kinetic_energy": "N 70%, C 29%", "motion": "bends SiC₄N₈ groups"}, {"frequency_cm-1": 385, "symmetry": "B2 (∥ b)", "relative_intensity": 3, "raman_active": true, "kinetic_energy": "N 60%, C 21%, Si 18%", "motion": "bends SiC₄N₈ groups"}, {"frequency_cm-1": 391, "symmetry": "B2 (∥ b)", "relative_intensity": 3, "raman_active": true, "kinetic_energy": "N 63%, C 20%, Si 17%", "motion": "bends SiC₄N₈ groups"}, {"frequency_cm-1": 411, "symmetry": "B3 (∥ a)", "relative_intensity": 0, "raman_active": true, "kinetic_energy": "N 61%, C 23%, Si 16%", "motion": "bends SiC₄N₈ groups"}, {"frequency_cm-1": 540, "symmetry": "B1 (∥ c)", "relative_intensity": 0, "raman_active": true, "kinetic_energy": "C 59%, N 41%", "motion": "bends SiC₄N₈ groups"}, {"frequency_cm-1": 547, "symmetry": "A", "relative_intensity": null, "raman_active": true, "kinetic_energy": "C 61%, N 38%", "motion": "bends SiC₄N₈ groups"}, {"frequency_cm-1": 599, "symmetry": "B1 (∥ c)", "relative_intensity": 0, "raman_active": true, "kinetic_energy": "C 68%, N 17%", "motion": "bends SiC₄N₈ groups"}, {"frequency_cm-1": 606, "symmetry": "A", "relative_intensity": null, "raman_active": true, "kinetic_energy": "C 67%, Si 17%, N 16%", "motion": "bends SiC₄N₈ groups"}, {"frequency_cm-1": 609, "symmetry": "B3 (∥ a)", "relative_intensity": 0, "raman_active": true, "kinetic_energy": "C 69%, N 24%", "motion": "bends SiC₄N₈ groups"}, {"frequency_cm-1": 609, "symmetry": "A", "relative_intensity": null, "raman_active": true, "kinetic_energy": "C 68%, N 31%", "motion": "bends SiC₄N₈ groups"}, {"frequency_cm-1": 610, "symmetry": "B2 (∥ b)", "relative_intensity": 0, "raman_active": true, "kinetic_energy": "C 68%, N 19%", "motion": "bends SiC₄N₈ groups"}, {"frequency_cm-1": 612, "symmetry": "B1 (∥ c)", "relative_intensity": 0, "raman_active": true, "kinetic_energy": "C 69%, N 31%", "motion": "bends SiC₄N₈ groups"}, {"frequency_cm-1": 613, "symmetry": "B3 (∥ a)", "relative_intensity": 0, "raman_active": true, "kinetic_energy": "C 68%, N 23%", "motion": "bends SiC₄N₈ groups"}, {"frequency_cm-1": 617, "symmetry": "B3 (∥ a)", "relative_intensity": 5, "raman_active": true, "kinetic_energy": "C 59%, N 29%", "motion": "bends SiC₄N₈ groups"}, {"frequency_cm-1": 617, "symmetry": "B2 (∥ b)", "relative_intensity": 0, "raman_active": true, "kinetic_energy": "C 63%, N 32%", "motion": "bends SiC₄N₈ groups"}, {"frequency_cm-1": 617, "symmetry": "A", "relative_intensity": null, "raman_active": true, "kinetic_energy": "C 69%, N 31%", "motion": "bends SiC₄N₈ groups"}, {"frequency_cm-1": 617, "symmetry": "B2 (∥ b)", "relative_intensity": 0, "raman_active": true, "kinetic_energy": "C 66%, N 28%", "motion": "bends SiC₄N₈ groups"}, {"frequency_cm-1": 624, "symmetry": "B1 (∥ c)", "relative_intensity": 0, "raman_active": true, "kinetic_energy": "C 66%, N 34%", "motion": "bends SiC₄N₈ groups"}, {"frequency_cm-1": 642, "symmetry": "B2 (∥ b)", "relative_intensity": 8, "raman_active": true, "kinetic_energy": "C 53%, Si 30%, N 17%", "motion": "bends SiC₄N₈ groups"}, {"frequency_cm-1": 643, "symmetry": "B3 (∥ a)", "relative_intensity": 0, "raman_active": true, "kinetic_energy": "C 54%, Si 26%, N 20%", "motion": "bends SiC₄N₈ groups"}, {"frequency_cm-1": 729, "symmetry": "A", "relative_intensity": null, "raman_active": true, "kinetic_energy": "N 74%, C 26%", "motion": "stretches Si–N symmetrically"}, {"frequency_cm-1": 735, "symmetry": "B1 (∥ c)", "relative_intensity": 0, "raman_active": true, "kinetic_energy": "N 73%, C 27%", "motion": "stretches Si–N symmetrically"}, {"frequency_cm-1": 760, "symmetry": "B3 (∥ a)", "relative_intensity": 7, "raman_active": true, "kinetic_energy": "N 60%, Si 26%", "motion": "stretches Si–N antisymmetrically"}, {"frequency_cm-1": 766, "symmetry": "B2 (∥ b)", "relative_intensity": 0, "raman_active": true, "kinetic_energy": "N 58%, Si 31%", "motion": "stretches Si–N antisymmetrically"}, {"frequency_cm-1": 776, "symmetry": "B2 (∥ b)", "relative_intensity": 8, "raman_active": true, "kinetic_energy": "N 62%, Si 28%", "motion": "stretches Si–N antisymmetrically"}, {"frequency_cm-1": 780, "symmetry": "B3 (∥ a)", "relative_intensity": 0, "raman_active": true, "kinetic_energy": "N 58%, Si 33%", "motion": "stretches Si–N antisymmetrically"}, {"frequency_cm-1": 813, "symmetry": "B1 (∥ c)", "relative_intensity": 11, "raman_active": true, "kinetic_energy": "N 50%, Si 41%", "motion": "stretches Si–N antisymmetrically"}, {"frequency_cm-1": 816, "symmetry": "A", "relative_intensity": null, "raman_active": true, "kinetic_energy": "N 50%, Si 42%", "motion": "stretches Si–N antisymmetrically"}, {"frequency_cm-1": 1339, "symmetry": "B2 (∥ b)", "relative_intensity": 15, "raman_active": true, "kinetic_energy": "N 96%", "motion": "stretches C–N"}, {"frequency_cm-1": 1340, "symmetry": "B3 (∥ a)", "relative_intensity": 5, "raman_active": true, "kinetic_energy": "N 96%", "motion": "stretches C–N"}, {"frequency_cm-1": 1349, "symmetry": "B2 (∥ b)", "relative_intensity": 0, "raman_active": true, "kinetic_energy": "N 96%", "motion": "stretches C–N"}, {"frequency_cm-1": 1354, "symmetry": "B3 (∥ a)", "relative_intensity": 0, "raman_active": true, "kinetic_energy": "N 96%", "motion": "stretches C–N"}, {"frequency_cm-1": 1360, "symmetry": "A", "relative_intensity": null, "raman_active": true, "kinetic_energy": "N 96%", "motion": "stretches C–N"}, {"frequency_cm-1": 1364, "symmetry": "B1 (∥ c)", "relative_intensity": 0, "raman_active": true, "kinetic_energy": "N 98%", "motion": "stretches C–N"}, {"frequency_cm-1": 1368, "symmetry": "A", "relative_intensity": null, "raman_active": true, "kinetic_energy": "N 99%", "motion": "stretches C–N"}, {"frequency_cm-1": 1369, "symmetry": "B1 (∥ c)", "relative_intensity": 0, "raman_active": true, "kinetic_energy": "N 98%", "motion": "stretches C–N"}, {"frequency_cm-1": 2140, "symmetry": "A", "relative_intensity": null, "raman_active": true, "kinetic_energy": "C 68%, N 32%", "motion": "stretches C–N"}, {"frequency_cm-1": 2157, "symmetry": "B3 (∥ a)", "relative_intensity": 19, "raman_active": true, "kinetic_energy": "C 69%, N 31%", "motion": "stretches C–N"}, {"frequency_cm-1": 2159, "symmetry": "B2 (∥ b)", "relative_intensity": 31, "raman_active": true, "kinetic_energy": "C 69%, N 31%", "motion": "stretches C–N"}, {"frequency_cm-1": 2169, "symmetry": "B1 (∥ c)", "relative_intensity": 5, "raman_active": true, "kinetic_energy": "C 68%, N 32%", "motion": "stretches C–N"}, {"frequency_cm-1": 2173, "symmetry": "B2 (∥ b)", "relative_intensity": 100, "raman_active": true, "kinetic_energy": "C 69%, N 31%", "motion": "stretches C–N"}, {"frequency_cm-1": 2175, "symmetry": "B3 (∥ a)", "relative_intensity": 31, "raman_active": true, "kinetic_energy": "C 69%, N 31%", "motion": "stretches C–N"}, {"frequency_cm-1": 2191, "symmetry": "A", "relative_intensity": null, "raman_active": true, "kinetic_energy": "C 68%, N 32%", "motion": "stretches C–N"}, {"frequency_cm-1": 2286, "symmetry": "B1 (∥ c)", "relative_intensity": 0, "raman_active": true, "kinetic_energy": "C 67%, N 33%", "motion": "stretches C–N"}]}, "structure": {"cell": {"a": 7.581, "b": 9.511, "c": 6.901}, "sites": [["K", "2a", 0, 0, 0.0812], ["La", "2b", 0, 0.5, 0.7409], ["Si", "2b", 0, 0.5, 0.2473], ["C", "4c", 0.1709, 0.2707, 0.3643], ["C", "4c", 0.2141, 0.7, 0.1258], ["N", "4c", 0.0999, 0.3873, 0.4059], ["N", "4c", 0.1365, 0.5858, 0.0873], ["N", "4c", 0.2106, 0.3073, 0.8462], ["N", "4c", 0.2364, 0.1604, 0.3291]], "relaxed_in": "r²SCAN", "starting_structure": "a calculated one from the Materials Project"}, "ground_state": {"method": "r²SCAN", "program": "dft", "energy_above_hull_meV_per_atom": 27, "magnetic_order": "none"}, "notes_on_the_results": {"notes": ["The Born charges, as means over directions and each element's atoms, are 1.15 for K, 4.78 for La, 3.74 for Si, 1.50 for C and −1.96 for N. A line's dipole needn't follow from the mean Born charges, since their principal values run from 3.04 to 4.74 for Si, from −0.01 to 4.52 for C and from −4.32 to −0.62 for N."]}, "run_times": {"this_property": ["r²SCAN DFPT Γ-point phonons, permittivity and Born charges with their ground state (30 atoms, 24 k-points, further k-points of its own for the field's response): 86 s on 16 vCPUs (AMD EPYC)."]}}